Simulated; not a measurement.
{"formula": "CoZn2Ga", "space_group": "Pmmn", "property": "orbital make-up of the electronic states", "method": {"name": "r²SCAN, with Löwdin's projections of the states", "program": "our DFT code", "known_error": "In our tests on 61 crystals, our DFT code and VASP agreed within 0.05 eV on a centre and 1 point on a share nine times in ten, but another choice of orbitals often changes a share by 10 to 60% of itself, and typically moves a centre by 0.1 eV, or by 0.3 for an early metal's d and 0.7 for a metal's p."}, "notes": ["Our DFT code projects the states on free atoms' orbitals, made orthogonal by Löwdin's method, and our own script averages over energy, so counts and shares are approximate.", "A shell's centre is the mean energy of the middle 80% of its filled states, over all its element's atoms, and its marks are the means around their 10% and 90% points. Its count includes its share of the bonds, so a formally empty shell has one too.", "In our tests against measurement (in arXiv:1505.05245 and arXiv:2007.11150), r²SCAN put the d states of Zn and Cd 1.6 to 3.2 eV too high.", "Energies are from the Fermi level, and states are counted down to −12 eV, or −17 for Zn 3d, Ga 4s and Ga 4p. A shell may have gaps between its marks, so its centre is a mean and needn't be a level. Weight in a distant band can pull a mark far out, and the centre too.", "Densities of states are of both spins, and are converged to about 5%, except beside narrow peaks and in dips. Those at the Fermi level are averaged over about 0.1 eV, so beside a steep edge they take in its tail.", "The rest of the states lies in shells that aren't named, such as most elements' outer s, or in no orbital, as between the atoms. Most metals' empty p shells aren't projected on, so their neighbours' counts and shares take in part of that weight.", "The remaining notes are on the crystal's structure and ground state.", "r²SCAN puts the magnetic metals Cr, Fe and Co too low in energy beside many of their compounds, so one that has been made can seem unstable, most of all where that element is among its competing phases."], "caution": "The crystal's structure or ground state is in some doubt; see the notes after the results.", "values": {"filled_shells": {"Co 3d": {"electrons_per_atom": 8.2, "centre_eV": -1.55, "lower_mark_eV": -3.3, "upper_mark_eV": -0.5}, "Zn 3d": {"electrons_per_atom": 9.9, "centre_eV": -7.93, "lower_mark_eV": -8.5, "upper_mark_eV": -7.3}, "Ga 4s": {"electrons_per_atom": 1.4, "centre_eV": -7.42, "lower_mark_eV": -10.5, "upper_mark_eV": -2.7}, "Ga 4p": {"electrons_per_atom": 3.1, "centre_eV": -4.42, "lower_mark_eV": -8.7, "upper_mark_eV": -1.2}}, "states_at_the_fermi_level_per_eV_per_atom": 0.42, "mean_states_per_eV_per_atom_in_ranges_from_the_fermi_level": {"−1.5 to 0 eV": 0.89, "−0.3 to 0 eV": 0.55, "0 to 0.3 eV": 0.4, "0 to 1.5 eV": 0.31}, "shares_at_the_fermi_level_percent": {"Co 3d": 64, "Ga 4p": 17, "Ga 4s": 3, "Zn 3d": 1, "the rest": 14}, "states_at_the_fermi_level_per_eV_per_atom_of_its_element": {"Co 3d": 1.07, "Zn 3d": 0.01, "Ga 4s": 0.054, "Ga 4p": 0.28}}, "structure": {"origin_choice": 2, "cell": {"a": 4.171, "b": 5.128, "c": 4.786}, "sites": [["Co", "2a", 0.25, 0.25, 0.1546], ["Zn", "4e", 0.25, 0.0032, 0.6526], ["Ga", "2b", 0.25, 0.75, 0.1265]], "relaxed_in": "r²SCAN", "starting_structure": "a calculated one from the Open Quantum Materials Database"}, "ground_state": {"method": "r²SCAN", "program": "our DFT code", "energy_above_hull_meV_per_atom": 112, "magnetic_order": "antiferromagnetic"}, "notes_on_the_results": {"notes": ["Within 1.5 eV of the Fermi level the density of states, per eV and atom and averaged over about 0.1 eV, is highest (1.60) at −1.35 eV. It stays above half of that from −2.08 to −0.83 eV, which reaches beyond those 1.5 eV. Within 1.5 eV of the Fermi level it is lowest (0.17) at +1.40 eV.", "The remaining notes are on the crystal's structure and ground state.", "DFT often gives a metal weak moments that the real one lacks, so this one's may not be real.", "In its magnetic order, a distortion shifts atoms by up to 0.02 Å, which is averaged out in the structure that is given."]}, "run_times": {"this_property": ["Our DFT code, r²SCAN single point with density of states (16 atoms, 280 k-points, 1,456-point k-mesh for the density of states, spin-polarised): 6.5 min on 16 vCPUs (Intel Xeon)."]}}